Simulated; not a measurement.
{"formula": "HfB", "space_group": "Pnma", "property": "plasma frequency and Fermi velocity", "method": {"name": "r²SCAN", "program": "The DFT code and BoltzTraP2 26.3.1", "known_error": "In our tests on 28 metals, its plasma frequencies missed the measured ones by 13% in the median and were mostly too high, most of all in the magnets Fe and FeSn, at 1.7 and 2.6 times the measured."}, "notes": ["BoltzTraP2 interpolated the bands from 332 irreducible k-points. The sums over the Fermi surface are at 300 K, without spin–orbit coupling. The plasma frequency is Drude's, unscreened. All electrons are taken to have one mean free path λ, which isn't calculated. Correlations that make electrons heavier are left out."], "structure": {"cell": {"a": 6.522, "b": 3.218, "c": 4.921}, "sites": [["Hf", "4c", 0.1779, 0.25, 0.1253], ["B", "4c", 0.0292, 0.25, 0.5944]], "relaxed_in": "r²SCAN", "starting_structure": "a calculated one from the Alexandria database"}, "values": {"plasma_frequency_eV": 4.86, "rms_fermi_velocity_1e5_m_per_s": 5.62, "resistivity_times_mean_free_path_1e-16_ohm_m2": 11.9, "lowest_plasma_frequency_eV": 3.88, "highest_plasma_frequency_eV": 6.37, "resistivity_times_mean_free_path_along_best_axis_1e-16_ohm_m2": 7.03, "resistivity_times_mean_free_path_along_worst_axis_1e-16_ohm_m2": 18.5}, "ground_state": {"method": "r²SCAN", "program": "dft", "energy_above_hull_meV_per_atom": 14, "magnetic_order": "none"}, "notes_on_the_results": {"notes": ["The plasma frequency is 6.37 eV along b, 3.89 along c and 3.88 along a, with a root mean square of 4.86.", "The resistivity times λ is 7.03 × 10⁻¹⁶ Ω m² along b, 17.8 along a and 18.5 along c, with a harmonic mean of 11.9."]}, "run_times": {"this_property": ["r²SCAN single point with band energies (8 atoms, 432 k-points, bands at 128 k-points): 18 s on 4 vCPUs (AMD EPYC).", "r²SCAN single point with band energies, 2 runs (8 atoms, 432 k-points): 8 s (bands at 332 k-points) and 9 s (bands at 320 k-points) on 16 vCPUs (AMD EPYC).", "BoltzTraP2, band interpolation and Boltzmann transport, 2 runs (8 atoms, 5 bands): 4 s (128 irreducible k-points) and 4 s (332 irreducible k-points) on 4 vCPUs (AMD EPYC).", "Together these used 6.3 vCPU-minutes."]}}